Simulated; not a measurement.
{"formula": "RbSr2CoO4", "space_group": "Cmcm", "property": "relaxed structure and formation energy", "method": {"name": "r²SCAN+U (U = 2.3 eV on Co)", "program": "dft", "known_error": "On oxides and halides with a U in our tests, it missed measured formation enthalpies by 0.03 eV per atom and volumes by 1% on average. Its competing phases and elements may have used any of our builds. Put on one zero, their energies agreed within 0.13 meV per atom in nine of ten, but about one magnetic run in fifty ended in another state."}, "notes": ["A learned potential took the relaxation's first steps, and DFT finished it. No distortion of lower symmetry was looked for, except any that an order of spins or orbitals brings, so the crystal may be unstable against one.", "The hull is built from a list of measured and predicted phases of these elements, in the same method. Most of those were relaxed by a learned potential and then loosely by DFT, which in a few left the potential's cell as it was.", "The energies of the metals with a U, and of O₂, F₂ and Cl₂, each have a shift that is fitted to measured formation enthalpies.", "A label such as O1 counts that element's sites, in the structure's order.", "The formation energy is relative to bcc Rb, fcc Sr (ferromagnetic in r²SCAN, unlike the real metal; the moments lower that metal by about 8 meV per Sr atom), Co's fitted energy and O₂'s fitted energy.", "Our list of phases has no other structure of this formula, so none was compared.", "Its gap is called direct or indirect in the zone of the magnetic cell, which is twice as large as the crystal's primitive cell and folds its bands.", "In our tests on oxides, the gap in r²SCAN with a U missed measured ones by 0.5 eV on average, and was about as often too wide as too narrow.", "r²SCAN+U can choose the wrong magnetic order, or give one to a crystal that really has none."], "caution": "Some of these results are doubtful; see the notes after them.", "structure": {"cell": {"a": 3.539, "b": 12.776, "c": 12.348}, "sites": [["Rb", "4c", 0, 0.0791, 0.25], ["Sr", "8f", 0, 0.3717, 0.0405], ["Co", "4c", 0, 0.8079, 0.25], ["O", "4a", 0, 0, 0], ["O", "4c", 0, 0.384, 0.25], ["O", "8f", 0, 0.2538, 0.619]], "relaxed_in": "r²SCAN+U (U = 2.3 eV on Co)", "before_relaxation": {"source": "a calculated one from the Alexandria database", "space_group": "Cmcm", "cell": {"a": 3.569, "b": 12.932, "c": 12.434}, "sites": [["Rb", "4c", 0, 0.0778, 0.25], ["Sr", "8f", 0, 0.3726, 0.0409], ["Co", "4c", 0, 0.807, 0.25], ["O", "4a", 0, 0, 0], ["O", "4c", 0, 0.3857, 0.25], ["O", "8f", 0, 0.2541, 0.6196]]}}, "values": {"formation_energy_eV_per_atom": -2.207, "energy_above_hull_meV_per_atom": 21, "band_gap_eV": 1.65, "gap_is_direct": false, "least_direct_gap_eV": 1.7, "density_g_per_cm3": 4.56, "volume_Å3_per_atom": 17.45, "magnetic_order": "antiferromagnetic", "kind_of_order_is_decided_in_this_method": true, "net_moment_μB_per_formula_unit": 0.0, "dimensions_of_bonding": 3, "is_polar": false, "nearest_neighbours_Å": {"Co–O": 1.8, "Sr–O": 2.46, "Rb–O": 3.06}, "neighbours": {"Rb": "8 O (2 at 3.06, 4 at 3.21 and 2 at 3.25 Å) [1 more O at 3.90 Å]", "Sr": "6 O at 2.46 to 2.59 Å [SrO₆ octahedron, angles 70 to 104°]", "Co": "4 O (2 at 1.80 and 2 at 2.02 Å, the nearest two 128° apart) [CoO₄ tetrahedron, uneven bonds, angles 102 to 128°]", "O1": "4 Sr at 2.46 Å and 2 Rb at 3.25 Å", "O2": "2 Co at 2.02 Å (122° apart), 2 Sr at 2.59 Å and 2 Rb at 3.06 Å", "O3": "1 Co at 1.80 Å, 3 Sr (1 at 2.48 and 2 at 2.58 Å) and 2 Rb at 3.21 Å"}, "shortest_distances_of_other_pairs_Å": {"Sr–Co": 3.24, "Rb–Co": 3.42, "Sr–Sr": 3.43, "Rb–Rb": 3.54, "Co–Co": 3.54}, "lowest_mixture_of_other_formulas": [{"formula": "Rb4Co2O5", "space_group": "C2/c", "share_of_atoms": 0.344, "formation_energy_eV_per_atom": -1.423, "structure_is_by_analogy": true}, {"formula": "Sr3Co2O6", "space_group": "R-3c", "share_of_atoms": 0.344, "formation_energy_eV_per_atom": -2.286, "structure_is_from": "the Materials Project"}, {"formula": "SrO", "space_group": "Fm-3m", "share_of_atoms": 0.312, "formation_energy_eV_per_atom": -3.05, "structure_is_from": "the Materials Project"}], "energy_above_that_mixture_meV_per_atom": 21}, "notes_on_the_results": {"notes": ["Through its 6 O, Sr shares edges with 5 Sr and 2 Co, and corners with 3 Sr (Sr–O–Sr 173 to 180°) and 1 Co. Through its 4 O, Co shares edges with 4 Sr, and corners with 2 Sr and 2 Co (Co–O–Co 122°). That count leaves out Rb.", "Occupations of the d shells' natural orbitals, out of 1 for each spin, with U = 2.3 eV on Co: Co, majority 1.00 × 2, 0.99 × 3 and minority 0.99, 0.38, 0.27, 0.26, 0.17.", "The electrons with a U may settle in several states, and this is the lowest that a search found in this cell."]}, "run_times": {"relaxation_and_ground_state": ["The learned potential PET-OMat, first guess at the structure, which DFT may not use (16 atoms): 8 s on 4 vCPUs (AMD EPYC).", "r²SCAN+U single point, 11 runs: from 18 s (16 atoms, 48 k-points, light settings) to 36 s (16 atoms, 48 k-points, spin-polarised, light settings) on 4 vCPUs (Intel Xeon), summing to 4.9 min.", "r²SCAN+U single point, 9 runs (spin-polarised): from 9 s (32 atoms, 24 k-points, light settings) to 44 s (32 atoms, 96 k-points) on 16 vCPUs, summing to 3.2 min.", "r²SCAN+U search for the lowest filling of the orbitals, 2 runs (spin-polarised, light settings): 22 s (32 atoms, 6 k-points) and 80 s (16 atoms, 12 k-points) on 4 vCPUs (Intel Xeon).", "r²SCAN+U relaxation, 2 runs (spin-polarised, 6 steps): 16 s (16 atoms, 48 k-points) and 24 s (32 atoms, 18 k-points) on 16 vCPUs (Intel Xeon).", "r²SCAN+U single point with band energies, 3 runs (32 atoms, 96 k-points, spin-polarised): from 86 s (bands at 8 k-points) to 1.9 min (bands at 56 k-points) on 16 vCPUs (Intel Xeon), summing to 5.2 min.", "Together these used 2.9 vCPU-hours."]}}